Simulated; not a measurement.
{"material": "amorphous Ge₂₅Ga₈Te₆₇", "nominal_atomic_percent": {"Ga": 8.0, "Ge": 25.0, "Te": 67.0}, "how_its_cells_were_made": "A learned potential (a NEP) cooled 6 melts of about 100 atoms (starting temperature 1200 K) at 0.7 K/ps, under 0.3 GPa, and another, PET-MAD, annealed them. VASP, in r²SCAN+rVV10 without spin, then relaxed each glass's atoms and volume at 0 K. The melts were cooled under a load, which was chosen to bring six trial glasses near their measured densities. So fast a quench leaves more disorder than a real glass has, and the composition may really crystallise or unmix.", "cells": 6, "density": {"method": "The volume that VASP's r²SCAN+rVV10 gave after the learned potential's quench.", "known_error": "It was about 4% under the measured density in 32 chalcogenide glasses and films.", "g_per_cm3": 5.39}, "thermal_conductivity": {"method": "Calculated by the harmonic theory of Allen and Feldman, in r²SCAN+rVV10 without spin, by our plane-wave PAW DFT code. That relaxed each cell's atoms again at its volume, to 0.003 eV/Å, and found its force constants by perturbation theory, at 420 eV and Γ. They were interpolated to 4×4×4 wavevectors, with the long-ranged forces of the Born charges. Those forces are left out in cells 2, 3, 4, 5 and 6, where the filled and empty levels at that k-point, which may be a defect's, lie within 0.5 eV, and the levels there are smeared by 0.05 eV. A mode's diffusivity sums its couplings to the others by the heat flux, and we gave that sum's delta function a Gaussian's standard deviation of 0.29 to 0.3 meV, which is four spacings of the lower half of the modes. The modes have Bose–Einstein statistics, and the structure is frozen at every temperature. Anharmonicity, the long free paths of sound waves, any electrons' heat and a film's interfaces are left out.", "known_error": "It usually reads low, and it failed its check on changes. For about 35 chalcogenide glasses and films at room temperature, it gave a median of about 0.75 of the measured value, and 0.6 to 1.15 for eight in ten. Most bulk selenides read about 0.7, as did Ge₂Sb₂Te₅, the best-measured film, while one laboratory's films and two Te-rich glasses mostly read high. It followed the changes among bulk Ge–Ga–Se glasses, but among like tellurides it did worse than assuming none. Other temperatures are unchecked, and many such glasses soften or crystallise below 600 K.", "numerical_tests": "In tests on about ten chalcogenide cells, another k-point moved the value at 300 K by up to 4%, and the recommended 500 eV by about 1% at most. Leaving out the Born charges' forces lowered it by 2 to 6%. VASP's force constants, with our own sum, gave 7% more in one cell. Twice the atoms moved GeSe₂'s by −1 ± 3%.", "cautions": ["Some of these results are doubtful; see the notes after them."], "at_300_k_w_per_m_k": 0.135, "its_standard_error_over_the_cells": 0.002, "by_cell_at_300_k_w_per_m_k": {"1": 0.133, "2": 0.139, "3": 0.128, "4": 0.134, "5": 0.136, "6": 0.139}, "thermal_diffusivity_at_300_k_mm2_per_s": 0.113, "by_temperature_w_per_m_k": {"100 K": 0.127, "150 K": 0.131, "200 K": 0.133, "250 K": 0.134, "300 K": 0.135, "400 K": 0.135, "500 K": 0.135, "600 K": 0.136}, "notes_on_the_results": {"cautions": ["In cell 5, some interpolated modes away from Γ are imaginary, and are left out."]}}, "minimum_thermal_conductivity": {"method": "Cahill and Pohl's formula, for comparison, with the speeds of sound from Voigt's averages of VASP's r²SCAN+rVV10 elastic constants. For those a learned potential proposed how the ions follow a strain.", "known_error": "It reads high. For about 35 chalcogenides, the value at 300 K was a median 1.3 times the measured one, and 1.1 to 2.1 for eight in ten. Such cells' Young's moduli average about 14% under the measured ones, so the speeds are probably a little low.", "longitudinal_and_transverse_speeds_km_per_s": [2.36, 1.3], "at_300_k_w_per_m_k": 0.26, "at_high_temperature_w_per_m_k": 0.26}, "thermodynamics": {"method": "Our harmonic sums over the same r²SCAN+rVV10 modes of our DFT code, at constant volume.", "known_error": "They weren't checked against measurements. They leave out anharmonicity, expansion, the glass transition and the configurational entropy.", "heat_capacity_j_per_g_k": {"100 K": 0.18, "150 K": 0.203, "200 K": 0.213, "250 K": 0.218, "300 K": 0.221, "400 K": 0.224, "500 K": 0.226, "600 K": 0.227}, "vibrational_entropy_at_300_k_j_per_k_and_mole_of_atoms": 46.6, "zero_point_energy_mev_per_atom": 20.5}, "vibrations": {"method": "Our sums over the same harmonic r²SCAN+rVV10 modes and Allen–Feldman diffusivities of our DFT code, with the cells pooled. A participation ratio is 1 where all atoms share a mode's energy equally.", "known_error": "They weren't checked against measurements. In four cells of various glasses, VASP's wavenumbers agreed within about 5 cm⁻¹ (root mean square). So small a cell describes the lowest band poorly, and overstates a localised mode's participation ratio.", "columns": ["per cent of the modes", "their mean diffusivity in mm²/s", "per cent of the conductivity at 300 K", "their mean participation ratio at Γ", "per cent of the infrared intensity at Γ, by the Born charges of cell 1"], "by_wavenumber_per_cm": {"0 to 20": [2.8, 0.519, 13.0, 0.35, 1.8], "20 to 40": [10.9, 0.273, 27.2, 0.45, 6.0], "40 to 60": [15.1, 0.187, 25.7, 0.47, 9.0], "60 to 80": [15.5, 0.136, 19.1, 0.46, 8.6], "80 to 100": [10.0, 0.084, 7.6, 0.35, 10.4], "100 to 120": [5.2, 0.026, 1.2, 0.13, 5.3], "120 to 140": [8.3, 0.032, 2.4, 0.19, 11.8], "140 to 160": [5.4, 0.017, 0.8, 0.1, 7.3], "160 to 180": [5.9, 0.014, 0.7, 0.09, 7.9], "180 to 200": [6.3, 0.015, 0.8, 0.1, 9.1], "200 to 220": [7.5, 0.017, 1.0, 0.1, 12.0], "220 to 240": [5.4, 0.012, 0.5, 0.08, 9.3], "240 to 260": [1.5, 0.004, 0.1, 0.04, 1.6], "260 to 280": [0.3, 0.0, 0.0, 0.02, 0.0]}}, "run_times": ["r²SCAN+rVV10 relaxation, perturbation theory with a field and Allen–Feldman sums in our DFT code (100 atoms): 4,782 s on 16 vCPUs (AMD EPYC).", "r²SCAN+rVV10 relaxation, perturbation theory and Allen–Feldman sums in our DFT code, 5 runs (100 atoms): 3,894 to 4,584 s each on 16 vCPUs (AMD EPYC)."]}